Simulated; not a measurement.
{"formula": "YCoAl4", "space_group": "Cmcm", "property": "optical response and colour of a metal", "method": {"name": "r²SCAN", "program": "dft", "known_error": "In our tests on 21 metals, its reflectance near 633 nm missed the measured one by 4 percentage points in the median, but by 19 to 28 in copper, TiN and AuAl₂, and in an earlier test by 38 in VN."}, "notes": ["The spectrum is that of independent particles, without local fields or spin–orbit coupling. The free electrons' damping isn't calculated, but taken as 0.1 eV. The transitions between bands are smeared by 0.1 eV, and their lifetimes, which would smooth peaks and dips, are left out.", "A reflectance is a flat surface's at normal incidence, and the colour is that of its mirror reflection in daylight. They and ε are means over polarisations. The film is free-standing and has that mean ε, and the sunlight is AM1.5G. The sphere is far smaller than the wavelength, and a value for a range is a mean over photon energy.", "The lowest plasmon is taken as the first energy at which ε₁ rises through zero with an ε₂ under 2, or under 5 if that zero is sharp. The strongest peak of energy loss can lie far higher. Over 8 eV ε₁ often grazes zero, so the plasmon can be many eV wide, and another zero could have counted. Its energy hasn't been tested against measurement.", "The remaining notes are on the crystal's structure and ground state.", "r²SCAN puts the magnetic metals Cr, Fe and Co too low in energy beside many of their compounds, so one that has been made can seem unstable, most of all where that element is among its competing phases."], "values": {"unscreened_plasma_energy_of_free_electrons_eV": 4.23, "least_unscreened_plasma_energy_over_polarisations_eV": 2.55, "polarisation_of_plasmon_and_onset": "along a", "lowest_plasmon_eV": 15.78, "interband_onset_eV": null, "reflectance_percent": {"450 nm": 55, "550 nm": 55, "633 nm": 53, "650 nm": 54}, "permittivity_at_633_nm": {"ε1": 1.4, "ε2": 20}, "interband_ε2": {"0.5 eV": 45, "0.75 eV": 45, "1 eV": 38, "1.25 eV": 31, "1.5 eV": 25, "2 eV": 20, "3 eV": 18, "5 eV": 8.9}, "colour_CIELAB": {"L*": 79, "a*": -1, "b*": 0, "C*": 1}, "sunlight_absorbed_by_an_opaque_piece_percent": 41, "daylight_through_a_10_nm_film_percent": 20, "width_of_hyperbolic_range_eV": 0.0, "absorption_of_a_small_sphere_in_water_um2_per_um3": {"400 to 700 nm": 13, "700 to 1350 nm": 4.9}, "mean_interband_ε2_from_800_to_2500_nm": 37}, "structure": {"cell": {"a": 4.033, "b": 15.529, "c": 6.515}, "sites": [["Y", "4c", 0, 0.3806, 0.25], ["Co", "4c", 0, 0.7256, 0.25], ["Al", "4a", 0, 0, 0], ["Al", "4c", 0, 0.5789, 0.25], ["Al", "8f", 0, 0.1913, 0.0535]], "relaxed_in": "r²SCAN", "starting_structure": "a calculated one from the Alexandria database"}, "ground_state": {"method": "r²SCAN", "program": "dft", "energy_above_hull_meV_per_atom": 29, "magnetic_order": "none"}, "notes_on_the_results": {"notes": ["The free electrons' plasma energy is 4.23 eV (5.2 along a, 2.6 along b and 4.5 along c). The plasmon is given for light polarised along a, where the crystal conducts best. That polarisation's ε₁ first rises through zero at 2.15 eV, but with an ε₂ of 19 that is too damped to count as a plasmon. The lowest zero that is sharp, or has little loss, is the plasmon at 15.78 eV.", "For light polarised along a, the ε₂ of the transitions between bands is already over 1 at 0.3 eV, the lowest energy that is looked at, so no onset is given. A clear window, in which it stays under 1 just above the plasmon, is looked for only where the plasmon lies under 5 eV.", "At 633 nm, by axis, ε is −1.8 + 18i along a, 6.4 + 20i along b and −0.44 + 22i along c. Depending on the polarisation, it reflects 54% along a, 50% along b and 56% along c, a contrast of 6 points.", "The absorption of a small sphere of it in water has no strong, clear peak between 0.5 and 5 eV, but rises to 59 μm² per μm³ by 5 eV. The sphere's plasmon needs ε₁ near −3.5 and a small ε₂.", "From 0.38 eV to 3.12 eV, ε₁ is negative for one polarisation and positive for another. But to count as hyperbolic it has to be larger in size than ε₂ in both, and no such range is 0.05 eV wide. Within that stretch it comes nearest at 0.60 eV, where ε is −46 + 66i along a, 21 + 47i along b and −16 + 55i along c.", "The remaining notes are on the crystal's structure and ground state.", "Another structure of this formula, one built by analogy with a form of CeCoAl₄, in space group Pmma, lies 24 meV per atom below the crystal."]}, "run_times": {"this_property": ["r²SCAN single point with independent-particle optics (12 atoms, 360 k-points, 180-point k-mesh for the optics, 123 bands, k·p interpolation between the k-points): 88 s on 4 vCPUs (AMD EPYC)."]}}